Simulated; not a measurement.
{"material": "amorphous La₄₄Al₃₉Si₁₇ oxide", "family": "silicate, aluminate and oxynitride glasses", "design": {"Al": 39, "Mg": 0, "Sr": 0, "La": 44, "Y": 0, "Sc": 0, "Ta": 0, "Ti": 0, "nitrogen": 0}, "nominal_atomic_percent": {"La": 17.02, "Al": 15.09, "Si": 6.58, "O": 61.31}, "method": "A learned potential (a NEP fitted to r²SCAN) cooled 16 melts of about 399 atoms from 3370 K at 7 K/ps in LAMMPS. Anions were kept from pairing in the melts, and any percentage of N in the name is of the anions. The densities and neighbours are the potential's, at 300 K, over the 16 that stayed amorphous. The mean coordination counts the anions around a cation, which lie within 2.4 Å of Al, 3.2 Å of La and 2.1 Å of Si. The neighbours are counted in the same way. The rest are means over small cells, which the potential quenched faster. r²SCAN in the DFT code relaxed the atoms without spin, in a cell whose volume the potential had set, and HSE06 was run on the result. A gap lies between a cell's highest filled and lowest empty levels at Γ, so tail and defect states count. The formation energy is from the elements' crystals and O₂ and N₂ molecules, with no correction. The quench is many orders of magnitude faster than any real melt's, and the glass has no hydrogen or pores, so a deposited film may be denser or lighter. This composition may crystallise or unmix when it is really melted.", "check_against_measurements": {"summary": "This method's density was compared with 56 measurements on bulk silicate, aluminate and oxynitride glasses, of which 23 were new after the potential's last refit. It was 4% low on average and 11% low at worst, in the only glass with Ta, and a change between two glasses was off by 3.7% (root mean square). Only one glass had Ti, and every one with nitrogen also had Mg, Sr, Sc, Y or La. The number density is the same quantity over the known mean mass, so it has the same errors. No deposited film was compared, and nor was any gap, formation energy or coordination number.", "properties": {"density": {"bar": "met", "least_change_taken_as_resolved": "8%"}, "number density": {"bar": "met", "least_change_taken_as_resolved": "8%"}}}, "density_g_per_cm3": {"mean": 4.534, "standard_error": 0.011}, "atoms_per_nm3": {"mean": 69.332, "standard_error": 0.156}, "mean_coordination": {"mean": 5.439, "standard_error": 0.015}, "formation_energy_ev_per_atom": {"mean": -3.379, "standard_error": 0.007}, "r2scan_gap_ev": {"mean": 4.316, "standard_error": 0.104}, "hse06_gap_ev": {"mean": 5.413, "standard_error": 0.107}, "each_glass_density_g_per_cm3": [4.507, 4.573, 4.509, 4.551, 4.584, 4.532, 4.532, 4.443, 4.496, 4.466, 4.545, 4.599, 4.546, 4.59, 4.539, 4.529], "neighbours": {"Al": {"O": {"number": 4.112, "distance_angstrom": 1.782}}, "La": {"O": {"number": 7.169, "distance_angstrom": 2.575}}, "Si": {"O": {"number": 4.0, "distance_angstrom": 1.637}}}, "small_cells": {"asked": 6, "relaxed": 6, "with_hse06": 6, "whose_relaxation_ended_early": 0, "with_crystalline_order": 0}, "run_times": ["a learned potential's quench at 7 K/ps in LAMMPS, 4 melts to a run, 4 runs (398 to 401 atoms): 2,638 to 2,687 s each on 4 vCPUs (AMD EPYC).", "a learned potential's quench of 6 small cells in LAMMPS (80 atoms): 170 s on 4 vCPUs (AMD EPYC).", "r²SCAN relaxation, 6 runs (80 to 83 atoms): 22 to 33 s each on 16 vCPUs (AMD EPYC).", "r²SCAN single point, 6 runs (80 to 83 atoms): 6 to 11 s each on 16 vCPUs (AMD EPYC, Intel Xeon).", "HSE06 single point, 6 runs (80 to 83 atoms): 14 to 32 s each on 16 vCPUs (AMD EPYC, Intel Xeon)."]}